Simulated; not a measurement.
{"film": "amorphous In–Ga–Zn oxide (In:Ga:Zn = 2:3:1)", "defect": "one added Cl", "series": "Added Cl atoms in amorphous In–Ga–Zn oxide (In:Ga:Zn = 2:3:1), from site to site", "method": "Plane-wave PAW DFT in our DFT code, at the one k-point (¼, ¼, ¼) and at the film's own fixed lattice. r²SCAN found the structures, with the middle of a smooth cutoff at 330 eV in the searches and then at 540 eV. HSE06, DD-PBE0 and HISS are single points at those structures, at 510 eV. DD-PBE0 has 1/ε∞ = 0.282 of exact exchange, by the film's calculated ε∞, and HISS is a double range-separated hybrid. An even number of electrons was relaxed without spin, and then tested for a lower magnetic state in r²SCAN, but not in the hybrids. \"HSE06, relaxed\" is no single point, but has each structure converged again in HSE06. At each charge DFT relaxed starting structures about the site. Where a first round of those gave a form of the wanted sort, with an even number of electrons, a learned potential proposed more. The lowest form of that sort was taken, which needn't be the lowest in the cell. Where hops were searched, it then settled, step by step, into any lower minimum that it reaches with its charge kept, either over less than 0.2 eV or, if that minimum is no hop away, by a way no higher than its lowest hop. The film wasn't annealed about it. Only the ion Cl⁻ was searched, between the film's atoms or in the place of an O that it pushes out. The first starts lay within about 3.5 Å of the chosen O, and were followed wherever they relaxed to. A formation energy has the Fermi level at the same method's conduction edge, counts Cl from ½Cl₂ at rest, and has Kumagai and Oba's correction for a charge's images. The edges are from a 2×2×2 mesh through Γ. Electrons that spread over more than a quarter of the atoms are the band's, and give no value. Atoms' charges and spins, lengths and harmonic wavenumbers are r²SCAN's, the last with all but the defect's own atoms held. A free energy adds the ideal gases, those atoms' modes and an O₂'s spin states, less the chosen O's three modes for each O of the film that those atoms include or replace, and no other change in the film's vibrations or edges. To see whether the glass itself had relaxed, each of r²SCAN's forms was undone and relaxed, which can miss a gain. A form one hop away wasn't, and may include one. It's the end of a hop that was recorded, and others may end lower. In, Ga and Zn count as bonded to O, F or N within 2.65, 2.35 and 2.5 Å, and to Cl within 0.35 more. Two anions are bonded within 2.1 Å, or 2.3 with Cl. A metal's count of O leaves out an added O₂. Its bond to O is broken or made if it passes that length by 0.15 Å on both sides. Coordinates are in Å from the middle of the defect's anions, or from the O that has most of a lone hole, as are a form's distances to the chosen site and to other forms. The film's change leaves out any atom that is added or taken out, with its bonds.", "film's_making": "The film is modelled by 8 cubic, periodic and stoichiometric cells of 174 atoms, with no surface and no hydrogen of their own. A learned potential cooled each from a melt, at 10 K/ps from 1,900 to 700 K, at no pressure. r²SCAN relaxed the cells to zero pressure, though a cube keeps a shear stress of about 1 GPa, and aged them: it put a vacancy (neutral, and +2) or a proton at each O, or a hydride beside each metal atom, relaxed, undid that and relaxed again, and kept any form that was over 0.04 eV lower with no O–O or metal–metal bond. A wider search can still find lower ones. A sputtered or ALD film isn't made so, and its structure may differ.", "known_errors": "At 30 sites of ten such defects in three compositions, r²SCAN's search was repeated with up to twice the starts and other random shakes. Of their 55 forms, 51 kept their energy within 0.05 eV. The other four differed by 0.3 to 0.5 eV (20 to 35% of r²SCAN's mean gap), two each way, so a search can miss a lower form. In cells four times as large, relaxed again in r²SCAN at the lower cutoff and with no new search, 55 formation energies moved by 0.13 eV, and 39 levels by 0.12 (root mean squares; both about 9% of that gap). Those of charged added O, of two holes and of two trapped electrons moved by up to 0.5. At the same structures, 16 r²SCAN levels differed in VASP by 0.04 eV, and 47 formation energies by 0.08 (root mean squares; 3 and 6% of that gap).", "lab_check": "No energy or level of this defect in an amorphous film was compared with a measurement, so those and their trends with composition are unchecked. In crystals, the enthalpies of making ZnCl₂, GaCl₃ and InCl₃ from their metals' oxides and Cl₂, with O₂ given off, were compared with measured ones, at 298 K and with r²SCAN's harmonic modes. HSE06's were 0.06 eV off for each Cl (a root mean square; 25% of these small enthalpies), within our bar of 0.2 eV, r²SCAN's 28%, DD-PBE0's 24% and HISS's 9%. HSE06's changes between metals were off by 12% of the measured changes, within our bar of 50%. None has dispersion, which would lower these open crystals, so errors may cancel there. HSE06's gap of amorphous InGaZnO₄ is 21% under measured ones, and DD-PBE0's and HISS's are 8 to 9% over.", "cell": {"atoms": "In24 Ga36 Zn12 O102", "side_Å": 12.95, "film's_density_g/cm³": 5.81}, "site": "cell 3, site 127, an O that was chosen at random, apart from its cell's others", "cell's_gap_eV": {"r²SCAN": 1.6, "HSE06": 2.73, "DD-PBE0": 3.75, "HISS": 3.66, "HSE06, relaxed": 2.84}, "calculated_static_permittivity_in_the_correction": 12.9, "charges": [{"charge": "−1", "starting_structures": "54", "it_is": "a chloride ion", "its_anions": [{"atom": "Cl", "its_metals_(and_how_many_O_each_has)": "In at 2.57 Å (4 O), In at 2.65 Å (5 O), In at 2.76 Å (4 O)", "Bader_charge_e": -0.65}], "from_the_chosen_site_Å": 5.31, "film's_change": {"furthest_move": "O by 2.70 Å", "move_over_0.5_Å": "4 O and 2 Zn", "bonds_broken": "2 In–O and 2 Zn–O", "bonds_made": "1 In–O, 2 Ga–O and 2 Zn–O"}, "atoms_within_3.5_Å_xyz": "Cl 0.00 0.00 0.00; In -1.29 1.70 -1.42; In -2.35 -0.71 1.00; In 2.74 -0.09 -0.33; O 0.18 -2.91 0.13; O 0.70 2.03 -2.03; Zn 0.75 -2.38 -1.62; O -2.79 1.03 -0.14; O -1.60 0.86 2.40; O 2.05 -1.04 -2.03; O 0.51 -0.85 3.14; O 2.85 0.15 1.72; Ga -0.02 0.92 3.29", "its_own_atoms'_wavenumbers_cm⁻¹": [247, 222, 105], "formation_energy_eV": {"r²SCAN": -1.01, "HSE06": -0.85, "DD-PBE0": -1.36, "HISS": -1.51, "HSE06, relaxed": -0.88}, "of_which_the_images'_correction_in_r²SCAN_eV": 0.06, "to_add_for_a_free_energy_eV": {"against": "1 bar of Cl₂"}}], "notes": ["At charge −1, this is the form into which it settled while its hops were searched, 0.24 eV under the first search's lowest in r²SCAN."], "note_on_the_runs": "A run of rough relaxations has up to four, with the time of all and the steps of the longest.", "run_times": ["rough r²SCAN relaxations of a search, in our DFT code, 18 runs (174 to 175 atoms): 110 to 2,068 s each on 4 vCPUs (AMD EPYC, AMD EPYC 9755, Intel Xeon).", "relaxations with a learned potential, and not DFT (175 atoms): 7 s on one shared H100.", "r²SCAN relaxation and single point, in our DFT code, 3 runs (174 to 175 atoms): 216 to 275 s each on 8 vCPUs (AMD EPYC).", "single points in HSE06, DD-PBE0, HISS, with the search for lower states, in our DFT code, 3 runs (174 to 175 atoms): 41 to 44 s each on one H100.", "HSE06 relaxation and single point, in our DFT code, 3 runs (174 to 175 atoms): 25 to 35 s each on one H100.", "r²SCAN force constants by finite differences, in our DFT code, 3 runs (174 to 175 atoms): 174 to 347 s each on 8 vCPUs (AMD EPYC, AMD EPYC 9755, Intel Xeon).", "the molecule Cl₂ in each method, with its modes, in our DFT code (2 atoms): 702 s on 8 vCPUs (Intel Xeon).", "rough r²SCAN relaxations of a search, in our DFT code (174 atoms): 38 s on 8 vCPUs (AMD EPYC).", "single points in r²SCAN, HSE06, DD-PBE0, HISS, with the search for lower states, in our DFT code (174 atoms): 139 s on one H100.", "single points in HSE06, with the search for lower states, in our DFT code (174 atoms): 41 s on one H100."]}